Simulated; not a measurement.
{"formula": "Rb(H2SeO3)(HSeO3)", "space_group": "P2_12_12_1", "property": "formation and cohesive energy", "units": {"formation energy": "eV per atom", "cohesive energy": "eV per atom"}, "notes": ["The measured volume is a single paper's, mostly at room temperature, and other papers' can differ from it by 1 or 2%.", "These energies are for 0 K, without zero-point motion, and without spin–orbit coupling unless their method names it.", "The starting structure is a measured one from the Crystallography Open Database, with 48 atoms in the primitive cell.", "A method without structure_from relaxed the crystal itself. Its time sums all of its runs on this crystal, with any search of magnetic orders. A method with structure_from starts from that ground state, whose runs its time leaves out, and so does one with relaxed_again_from, which then relaxes the crystal by its own method. Runs on elements and free atoms, which many crystals share, are mostly left out too. Machines differ, so like runs' times can differ severalfold. K-points are counted before symmetry."], "calculated": {"the local density approximation": [{"method": "LDA", "program": "our DFT code", "notes": ["Its PAW files were made for PBE, and in tests two programs' LDA formation energies typically differed by 0.01 eV per atom, and by 0.02 in oxides."], "values": {"formation energy": -1.313}, "volume_above_measured_percent": -9.9, "vCPU_hours": 0.83, "longest_run": "Our DFT code, LDA relaxation (48 atoms, 18 k-points, 12 steps): 48 s on 16 vCPUs (AMD EPYC)"}], "GGAs": [{"method": "BLYP", "program": "our DFT code", "values": {"formation energy": -1.004}, "volume_above_measured_percent": 19.1, "vCPU_hours": 1.2, "longest_run": "Our DFT code, BLYP relaxation (48 atoms, 18 k-points, 14 steps): 85 s on 16 vCPUs (Intel Xeon)"}, {"method": "PBE", "program": "VASP 6.6.1", "values": {"formation energy": -1.049}, "volume_above_measured_percent": 11.3}, {"method": "PBE", "program": "our DFT code", "values": {"formation energy": -1.053}, "volume_above_measured_percent": 11.0, "vCPU_hours": 0.83, "longest_run": "Our DFT code, PBE relaxation (48 atoms, 18 k-points, 12 steps): 76 s on 16 vCPUs (Intel Xeon)"}, {"method": "PBEsol", "program": "our DFT code", "values": {"formation energy": -1.126}, "volume_above_measured_percent": -0.2, "vCPU_hours": 0.86, "longest_run": "Our DFT code, PBEsol single point with band energies (48 atoms, 18 k-points, bands at 49 k-points): 80 s on 16 vCPUs (Intel Xeon)"}, {"method": "PBEsol", "program": "VASP 6.6.1", "values": {"formation energy": -1.124}, "volume_above_measured_percent": -0.4}, {"method": "revPBE", "program": "our DFT code", "values": {"formation energy": -0.943}, "volume_above_measured_percent": 26.7, "vCPU_hours": 1.2, "longest_run": "Our DFT code, revPBE relaxation (48 atoms, 12 k-points, 9 steps): 69 s on 16 vCPUs (Intel Xeon)"}, {"method": "RPBE", "program": "our DFT code", "values": {"formation energy": -0.942}, "volume_above_measured_percent": 28.6, "vCPU_hours": 1.5, "longest_run": "Our DFT code, RPBE single point with band energies (48 atoms, 12 k-points, bands at 34 k-points): 93 s on 16 vCPUs (AMD EPYC)"}], "GGAs with dispersion forces": [{"method": "BEEF-vdW", "program": "VASP 6.6.1", "values": {"formation energy": -1.017}, "volume_above_measured_percent": 14.1}, {"method": "optB86b-vdW", "program": "VASP 6.6.1", "values": {"formation energy": -1.112}, "volume_above_measured_percent": -1.5}, {"method": "optB88-vdW", "program": "VASP 6.6.1", "values": {"formation energy": -1.127}, "volume_above_measured_percent": -0.7}, {"method": "PBE+D3", "program": "our DFT code", "values": {"formation energy": -1.099}, "volume_above_measured_percent": 1.6, "vCPU_hours": 1.1, "longest_run": "Our DFT code, PBE+D3 single point with band energies (48 atoms, 18 k-points, bands at 49 k-points): 86 s on 16 vCPUs (Intel Xeon)"}, {"method": "rev-vdW-DF2", "program": "VASP 6.6.1", "values": {"formation energy": -1.099}, "volume_above_measured_percent": -0.6}, {"method": "revPBE+D3", "program": "our DFT code", "values": {"formation energy": -1.034}, "volume_above_measured_percent": 3.3, "vCPU_hours": 1.1, "longest_run": "Our DFT code, revPBE+D3 single point with band energies (48 atoms, 18 k-points, bands at 50 k-points): 88 s on 16 vCPUs (Intel Xeon)"}, {"method": "rVV10", "program": "VASP 6.6.1", "values": {"formation energy": -1.113}, "volume_above_measured_percent": -0.1}, {"method": "vdW-DF-cx", "program": "VASP 6.6.1", "values": {"formation energy": -1.083}, "volume_above_measured_percent": -0.5}, {"method": "vdW-DF2", "program": "VASP 6.6.1", "values": {"formation energy": -1.077}, "volume_above_measured_percent": 7.5}, {"method": "vdW-DF3-opt2", "program": "VASP 6.6.1", "values": {"formation energy": -1.128}, "volume_above_measured_percent": -2.5}], "meta-GGAs": [{"method": "LAK", "program": "VASP 6.6.1", "values": {"formation energy": -1.127}, "volume_above_measured_percent": -0.2}, {"method": "MS2", "program": "VASP 6.6.1", "values": {"formation energy": -1.051}, "volume_above_measured_percent": 3.5}, {"method": "revTPSS", "program": "VASP 6.6.1", "notes": ["In our tests this functional took one or more elements, which it isn't run on, to energies that seem too low by over 0.1 eV per atom. A compound could do the same."], "values": {"formation energy": -0.967}, "volume_above_measured_percent": 8.7}, {"method": "r²SCAN", "program": "our DFT code", "values": {"formation energy": -1.097, "cohesive energy": 3.58}, "volume_above_measured_percent": 0.7, "vCPU_hours": 1.1, "longest_run": "Our DFT code, r²SCAN single point with band energies (48 atoms, 18 k-points, bands at 49 k-points): 57 s on 16 vCPUs (Intel Xeon)"}, {"method": "r²SCAN+D3", "program": "our DFT code", "values": {"formation energy": -1.124}, "volume_above_measured_percent": -2.5, "vCPU_hours": 1.3, "longest_run": "Our DFT code, r²SCAN+D3 single point with band energies (48 atoms, 18 k-points, bands at 49 k-points): 77 s on 16 vCPUs (AMD EPYC)"}, {"method": "r²SCAN+D4", "program": "our DFT code", "values": {"formation energy": -1.121}, "volume_above_measured_percent": -1.9, "vCPU_hours": 1.4, "longest_run": "Our DFT code, r²SCAN+D4 single point with band energies (48 atoms, 18 k-points, bands at 49 k-points): 78 s on 16 vCPUs (AMD EPYC)"}, {"method": "r²SCAN+rVV10", "program": "our DFT code", "values": {"formation energy": -1.136, "cohesive energy": 3.66}, "volume_above_measured_percent": -3.9, "vCPU_hours": 0.97, "longest_run": "Our DFT code, r²SCAN+rVV10 single point with band energies (48 atoms, 18 k-points, bands at 49 k-points): 45 s on 16 vCPUs (AMD EPYC)"}], "hybrid functionals": [{"method": "B3LYP", "program": "our DFT code", "values": {"formation energy": -1.039}, "volume_above_measured_percent": 12.2, "vCPU_hours": 3.1, "longest_run": "Our DFT code, B3LYP relaxation (48 atoms, 9 k-points, 11 steps): 5.2 min on 16 vCPUs (AMD EPYC)"}, {"method": "HSE06", "program": "our DFT code", "values": {"formation energy": -1.048}, "volume_above_measured_percent": 7.1, "vCPU_hours": 2.5, "longest_run": "Our DFT code, HSE06 relaxation (48 atoms, 9 k-points, 10 steps): 3.0 min on 16 vCPUs (Intel Xeon)"}, {"method": "HSE06+D3", "program": "our DFT code", "values": {"formation energy": -1.1}, "volume_above_measured_percent": -2.0, "vCPU_hours": 2.3, "longest_run": "Our DFT code, HSE06 single point with band energies (48 atoms, 12 k-points, bands at 2 k-points): 1.8 min on 32 vCPUs (Intel Xeon)"}, {"method": "HSEsol", "program": "our DFT code", "values": {"formation energy": -1.113}, "volume_above_measured_percent": -1.0, "vCPU_hours": 7.2, "longest_run": "Our DFT code, HSEsol relaxation (48 atoms, 9 k-points, 10 steps): 17 min on 16 vCPUs (AMD EPYC)"}, {"method": "PBE0", "program": "our DFT code", "values": {"formation energy": -1.052}, "volume_above_measured_percent": 6.8, "vCPU_hours": 4.3, "longest_run": "Our DFT code, PBE0 relaxation (48 atoms, 9 k-points, 12 steps): 7.1 min on 16 vCPUs (AMD EPYC)"}, {"method": "r²SCAN0", "program": "our DFT code", "values": {"formation energy": -1.082}, "volume_above_measured_percent": -0.2, "vCPU_hours": 2.7, "longest_run": "Our DFT code, r²SCAN0 relaxation (48 atoms, 9 k-points, 9 steps): 3.1 min on 16 vCPUs (AMD EPYC)"}, {"method": "r²SCANh", "program": "our DFT code", "values": {"formation energy": -1.09}, "volume_above_measured_percent": 0.4, "vCPU_hours": 3.1, "longest_run": "Our DFT code, r²SCANh relaxation (48 atoms, 9 k-points, 8 steps): 3.5 min on 16 vCPUs (AMD EPYC)"}]}, "without_a_value": [{"methods": ["HSE06 in VASP", "r²SCAN in VASP"], "why": "It gave no result. The electrons did not reach self-consistency."}, {"methods": ["AM05 in VASP"], "why": "It ran, and gave no value of this that we count. Its report says: Elemental O couldn't be calculated in AM05, so there is no formation energy."}, {"methods": ["r²SCAN in ABINIT"]}, {"methods": ["SCAN in VASP"], "why": "Our set-up doesn't run it."}, {"methods": ["r²SCAN-L in VASP"], "why": "Our set-up doesn't run it."}, {"methods": ["OFR2 in VASP"], "why": "Our set-up doesn't run it."}]}